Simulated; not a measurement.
{"formula": "CrMn2B4", "space_group": "Immm", "property": "Bader charges", "method": {"name": "r²SCAN, with Bader's analysis of the density", "program": "our DFT code", "known_error": "In our tests on over 100 crystals, our DFT code's and VASP's mean charges of an element differed by 0.01 e in the median, and by about 0.3 e at most, in perchlorates, where our DFT code's match a calculation with all the electrons."}, "notes": ["A Bader charge is not an oxidation state: in a salt it's usually smaller, and in an alloy it also counts how the atoms share the space.", "Our own script averages the atoms' charges, and gives any maximum of the density on a bond between two like atoms of a non-metal or metalloid to those atoms.", "Electrons between the atoms, as in an electride, count as an atom's unless the density has a maximum there.", "The remaining notes are on the crystal's structure and ground state.", "r²SCAN puts the magnetic metals Cr, Fe and Co too low in energy beside many of their compounds, so one that has been made can seem unstable, most of all where that element is among its competing phases.", "r²SCAN can give a metal moments that are too large, or that the real one lacks, and can choose the wrong order."], "structure": {"cell": {"a": 2.939, "b": 3.044, "c": 12.681}, "sites": [["Cr", "2a", 0, 0, 0], ["Mn", "4j", 0.5, 0, 0.186], ["B", "4i", 0, 0, 0.4331], ["B", "4j", 0.5, 0, 0.3593]], "relaxed_in": "r²SCAN", "starting_structure": "a calculated one, made by putting other elements into a structure from the Materials Project or the Crystallography Open Database and relaxing it with the learned potential PET-OMat"}, "values": {"mean_charges_e": {"Cr": 1.11, "Mn": 0.72, "B": -0.64}, "mean_basin_volumes_Å3": {"Cr": 8.1, "Mn": 9.0, "B": 7.6}}, "ground_state": {"method": "r²SCAN", "program": "our DFT code", "energy_above_hull_meV_per_atom": 2, "magnetic_order": "ferrimagnetic"}, "run_times": {"this_property": ["Our DFT code, r²SCAN single point with Bader charges (7 atoms, 1,600 k-points, spin-polarised): 29 s on 16 vCPUs (AMD EPYC)."]}}